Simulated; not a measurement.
{"formula": "Ca3Fe3SbSi2O14", "space_group": "P321", "property": "surface energy and band edges", "of": {"face": "(0 1 -1 1)", "terminations": ["Fe, with CaO at 0.30 Å beneath it as cut", "CaO, with O at 0.21 Å beneath it as cut"]}, "method": {"name": "r²SCAN+U (U = 2.5 eV on Fe) on a slab", "program": "dft"}, "notes": ["The slab's two sides differ, so its energy and stress are their means, and any pair of numbers is in the order of the terminations.", "With a U, the d or f electrons at a face may have several states, and no other was sought.", "The slab is bare and stoichiometric. A learned potential (PET-OMat) chose its cut.", "The values leave out spin–orbit coupling.", "The remaining notes are on the crystal's structure and ground state.", "In our tests on oxides, the gap in r²SCAN with a U missed measured ones by 0.5 eV on average, and was about as often too wide as too narrow.", "r²SCAN+U can choose the wrong magnetic order, or give one to a crystal that really has none."], "caution": "Some of these results are doubtful; see the notes after them.", "values": {"mean_surface_energy_J_per_m2": null, "ionisation_energy_eV": null, "electron_affinity_eV": null}, "structure": {"cell": {"a": 8.125, "c": 5.078}, "sites": [["Ca", "3e", 0.4268, 0, 0], ["Fe", "3f", 0.7499, 0, 0.5], ["Sb", "1a", 0, 0, 0], ["Si", "2d", "1/3", "2/3", 0.4467], ["O", "2d", "1/3", "2/3", 0.762], ["O", "6g", 0.0784, 0.2227, 0.7673], ["O", "6g", 0.1548, 0.6766, 0.3099]], "relaxed_in": "r²SCAN+U (U = 2.5 eV on Fe)", "starting_structure": "a calculated one from the Materials Cloud three-dimensional crystals database, as copied in the data set Massive Atomic Diversity", "slab": {"atoms": 115, "thickness_A": 20.6, "surface_cell": {"a": 8.13, "b": 9.58, "gamma": 115.1}}}, "ground_state": {"method": "r²SCAN+U", "program": "dft", "energy_above_hull_meV_per_atom": 42, "magnetic_order": "ferrimagnetic", "kind_of_order_is_decided_in_this_method": false}, "notes_on_the_results": {"notes": ["As cut, the slab has an electric field inside, from a polar cut or from charge that passes between its sides, and it wasn't relaxed. Another termination of this face needn't have one. Such a field tilts a slab's levels, and makes its energy depend on its thickness. So its figures are unreliable, and none is given as a value.", "The cut breaks 11.3 Ca–O (2.37 to 2.91 Å) and 5.7 Fe–O (1.88 to 1.90 Å) bonds per nm², besides 4.3 Fe–O (2.72 Å) contacts, for the two new faces together.", "The remaining notes are on the crystal's structure and ground state.", "The magnetic order is undecided, since most of the net moment is that of Fe spins, alone or in chains or layers, on which the other spins' couplings largely cancel, and no order was obtained that differs only in that these alternate.", "A non-collinear magnetic order, of which none was calculated, is likely to be lower."], "on_the_method": {"known_error": "None applies, since it gives no value."}}, "run_times": {"this_property": ["The learned potential PET-OMat, first guess at the structure, which DFT may not use (23 atoms): 22 s on 4 vCPUs (Intel Xeon).", "The learned potential PET-OMat, screening and relaxations of candidate slabs, 5 runs: from 2.1 min (at most 96 atoms, 1 face) to 7.8 min (at most 200 atoms, 3 faces) on 16 vCPUs, summing to 22 min.", "r²SCAN+U relaxation in a fixed cell, 7 runs (spin-polarised, cell with vacuum): from 79 s (69 atoms, 8 k-points, 9 steps) to 38 min (138 atoms, 16 k-points, 7 steps) on 16 vCPUs, summing to 2.0 h.", "r²SCAN+U relaxation in a fixed cell (69 atoms, 4 k-points, spin-polarised, cell with vacuum, 7 steps): 9 s on one H100 GPU.", "r²SCAN+U single point, 4 runs (spin-polarised): from 86 s (23 atoms, 108 k-points) to 3.5 min (46 atoms, 12 k-points, cell with vacuum) on 4 vCPUs, summing to 9.0 min.", "r²SCAN+U single point, 20 runs (spin-polarised): from 21 s (23 atoms, 54 k-points) to 50 min (115 atoms, 42 k-points, cell with vacuum) on 16 vCPUs, summing to 3.9 h.", "r²SCAN+U single point, 2 runs (138 atoms, 36 k-points, spin-polarised, cell with vacuum): 39 to 40 min each on 32 vCPUs (Intel Xeon).", "r²SCAN+U single point with band energies, 2 runs (spin-polarised, cell with vacuum): 2.0 min (69 atoms, 12 k-points, bands at 29 k-points) and 36 min (115 atoms, 42 k-points, bands at 17 k-points) on 16 vCPUs.", "r²SCAN+U single point with band energies (23 atoms, 36 k-points, bands at 1 k-point, spin-polarised): 25 s on 4 vCPUs (AMD EPYC).", "r²SCAN+U single point with band energies (138 atoms, 36 k-points, bands at 14 k-points, spin-polarised, cell with vacuum): 25 min on 32 vCPUs (Intel Xeon).", "HSE06 single point with band energies (23 atoms, 36 k-points, bands at 4 k-points, spin-polarised): 2.0 min on 16 vCPUs (AMD EPYC).", "HSE06 single point (46 atoms, 6 k-points, spin-polarised, cell with vacuum): 3.2 min on 16 vCPUs (Intel Xeon).", "Together these used 167 vCPU-hours and 9 s of an H100.", "These runs were for 6 cuts of its faces together."]}}